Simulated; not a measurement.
{"formula": "Ba2SrRhO6", "space_group": "Fm-3m", "property": "relaxed structure and formation energy", "method": {"name": "r²SCAN", "program": "dft", "known_error": "On oxides and halides in our tests, it missed measured formation enthalpies by 0.07 eV per atom and volumes by 1% on average. Its competing phases and elements may have used any of our builds. Put on one zero, their energies agreed within 0.13 meV per atom in nine of ten, but about one magnetic run in fifty ended in another state."}, "notes": ["A learned potential took the relaxation's first steps, and DFT finished it. No distortion of lower symmetry was looked for, except any that an order of spins or orbitals brings, so the crystal may be unstable against one.", "The hull is built from a list of measured and predicted phases of these elements, in the same method. Most of those were relaxed by a learned potential and then loosely by DFT, which in a few left the potential's cell as it was.", "In our tests the cohesive energies of 22 transition metals missed by 0.4 eV per atom on average, and a compound carries its elements' errors in proportion.", "The formation energy is relative to bcc Ba, fcc Sr (ferromagnetic in r²SCAN, unlike the real metal; the moments lower that metal by about 8 meV per Sr atom), fcc Rh and O₂ molecules.", "Its gap is called direct or indirect in the zone of the magnetic cell, which is twice as large as the crystal's primitive cell and folds its bands.", "The calculation leaves out spin–orbit coupling, which is strong on Rh, and can change or remove the moments, and with them the order and any gap.", "r²SCAN can choose the wrong magnetic order, or give one to a crystal that really has none."], "caution": "Some of these results are doubtful; see the notes after them.", "structure": {"cell": {"a": 8.545}, "sites": [["Ba", "8c", 0.25, 0.25, 0.25], ["Sr", "4a", 0, 0, 0], ["Rh", "4b", 0.5, 0.5, 0.5], ["O", "24e", 0.2759, 0, 0]], "relaxed_in": "r²SCAN", "before_relaxation": {"source": "a calculated one from the Alexandria database", "space_group": "Fm-3m", "cell": {"a": 8.661}, "sites": [["Ba", "8c", 0.25, 0.25, 0.25], ["Sr", "4a", 0, 0, 0], ["Rh", "4b", 0.5, 0.5, 0.5], ["O", "24e", 0.2746, 0, 0]]}}, "values": {"formation_energy_eV_per_atom": -2.17, "energy_above_hull_meV_per_atom": 10, "cohesive_energy_eV_per_atom": 5.01, "band_gap_eV": 0.45, "gap_is_direct": true, "least_direct_gap_eV": 0.45, "density_g_per_cm3": 5.97, "volume_Å3_per_atom": 15.6, "magnetic_order": "antiferromagnetic", "kind_of_order_is_decided_in_this_method": true, "net_moment_μB_per_formula_unit": 0.0, "dimensions_of_bonding": 3, "is_polar": false, "nearest_neighbours_Å": {"Rh–O": 1.91, "Sr–O": 2.36, "Ba–O": 3.03}, "neighbours": {"Ba": "12 O at 3.03 Å [BaO₁₂ cuboctahedron]", "Sr": "6 O at 2.36 Å [SrO₆ octahedron]", "Rh": "6 O at 1.91 Å [RhO₆ octahedron]", "O": "1 Rh at 1.91 Å, 1 Sr at 2.36 Å and 4 Ba at 3.03 Å"}, "shortest_distances_of_other_pairs_Å": {"Ba–Sr": 3.7, "Ba–Rh": 3.7}, "lowest_mixture_of_other_formulas": [{"formula": "Ba6Rh5O16", "space_group": "Cmce", "share_of_atoms": 0.338, "formation_energy_eV_per_atom": -1.955, "structure_is_by_analogy": true}, {"formula": "BaO2", "space_group": "I4/mmm", "share_of_atoms": 0.3, "formation_energy_eV_per_atom": -2.087, "structure_is_from": "the Materials Project"}, {"formula": "BaSr2RhO5", "space_group": "Immm", "share_of_atoms": 0.225, "formation_energy_eV_per_atom": -2.38, "structure_is_from": "Alexandria"}, {"formula": "Sr4RhO6", "space_group": "R-3c", "share_of_atoms": 0.138, "formation_energy_eV_per_atom": -2.512, "structure_is_from": "the Materials Project"}], "energy_above_that_mixture_meV_per_atom": -3}, "notes_on_the_results": {"notes": ["Through its 12 O, Ba shares faces with 6 Ba, 4 Sr and 4 Rh, and corners with 12 Ba. Through its 6 O, Sr shares faces with 8 Ba, and corners with 6 Rh. Through its 6 O, Rh shares faces with 8 Ba, and corners with 6 Sr.", "The crystal lies 10 meV per atom above another structure of this formula, one from Alexandria in space group P2_1/c. That structure has a formation energy of −2.180 eV per atom and 15.6 Å³ per atom, and is listed with 20 atoms in its primitive cell. On its own mesh of k-points, that structure's gap is 0.7 eV in r²SCAN (a full calculation may find another magnetic order, and a gap that differs by about 1 eV).", "Without a U, the gap in r²SCAN of a compound with moments on an open d shell can be several times too narrow."]}, "run_times": {"relaxation_and_ground_state": ["The learned potential PET-MAD, first guess at the structure, which DFT may not use (10 atoms): 14 s on 4 vCPUs (AMD EPYC).", "r²SCAN single point, 9 runs: from 5 s (10 atoms, 5×5×5 k-mesh, light settings) to 24 s (20 atoms, 108 k-points, spin-polarised) on 4 vCPUs (AMD EPYC), summing to 1.8 min.", "r²SCAN relaxation (10 atoms, 5×5×5 k-mesh, spin-polarised, 4 steps): 12 s on 4 vCPUs (AMD EPYC).", "r²SCAN single point with band energies, 2 runs (20 atoms, 108 k-points, spin-polarised): 11 s (bands at 6 k-points) and 19 s (bands at 67 k-points) on 16 vCPUs (AMD EPYC).", "Together these used 17 vCPU-minutes."]}}